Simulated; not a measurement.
{"formula": "TaFe2", "space_group": "P6_3/mmc", "property": "formation and cohesive energy", "units": {"formation energy": "eV per atom", "cohesive energy": "eV per atom"}, "notes": ["These energies are for 0 K, without zero-point motion, and without spin–orbit coupling unless their method names it.", "The starting structure is a calculated one from the Materials Project, with 12 atoms in the primitive cell.", "Each ground state has the lowest of a few collinear magnetic orders, which needn't be the real crystal's.", "A method without structure_from relaxed the crystal itself. Its time sums all of its runs on this crystal, with any search of magnetic orders. A method with structure_from starts from that ground state, whose runs its time leaves out, and so does one with relaxed_again_from, which then relaxes the crystal by its own method. Runs on elements and free atoms, which many crystals share, are mostly left out too. Machines differ, so like runs' times can differ severalfold. K-points are counted before symmetry."], "calculated": {"learned potentials": [{"method": "MACE-MPA-0 (a learned potential that was trained on PBE), at its own relaxed structure and not DFT's", "program": "UPET 0.3.1; MACE 0.3.16; ASE 3.30", "values": {"formation energy": -0.201}, "vCPU_hours": 0.45, "longest_run": "The learned potentials MACE-MPA-0, PET-MAD, PET-OMat and PET-OMATPES, relaxation in each (39 atoms): 50 s on 4 vCPUs (AMD EPYC)", "time_is_shared_with": ["PET-OMATPES", "PET-OMat"]}, {"method": "PET-OMat (a learned potential that was trained on PBE), at its own relaxed structure and not DFT's", "program": "UPET 0.3.1; MACE 0.3.16; ASE 3.30", "values": {"formation energy": -0.209}, "vCPU_hours": 0.45, "longest_run": "The learned potentials MACE-MPA-0, PET-MAD, PET-OMat and PET-OMATPES, relaxation in each (39 atoms): 50 s on 4 vCPUs (AMD EPYC)", "time_is_shared_with": ["PET-OMATPES", "MACE-MPA-0"]}, {"method": "PET-OMATPES (a learned potential that was trained on r²SCAN), at its own relaxed structure and not DFT's", "program": "UPET 0.3.1; MACE 0.3.16; ASE 3.30", "notes": ["In our tests against r²SCAN, PET-OMATPES's formation energies were typically 0.1 eV too high for each Fe (with a scatter of 0.15)."], "values": {"formation energy": -0.067}, "vCPU_hours": 0.45, "longest_run": "The learned potentials MACE-MPA-0, PET-MAD, PET-OMat and PET-OMATPES, relaxation in each (39 atoms): 50 s on 4 vCPUs (AMD EPYC)", "time_is_shared_with": ["PET-OMat", "MACE-MPA-0"]}], "the local density approximation": [{"method": "LDA", "program": "our DFT code", "notes": ["Its PAW files were made for PBE, and in tests two programs' LDA formation energies typically differed by 0.01 eV per atom, and by 0.02 in oxides."], "values": {"formation energy": -0.241}, "magnetic_order": "ferrimagnetic, undecided", "vCPU_hours": 12, "longest_run": "Our DFT code, LDA single point (12 atoms, 320 k-points, spin-polarised, light settings): 5.4 min on 4 vCPUs (AMD EPYC)"}], "GGAs": [{"method": "AM05", "program": "VASP 6.6.1", "values": {"formation energy": -0.255}, "magnetic_order": "ferrimagnetic, undecided", "notes_on_the_results": {"notes": ["Its formation energy is from bcc Ta (space group Im-3m) and hcp Fe (space group P6_3/mmc, antiferromagnetic in AM05, unlike the real metal; AM05 puts this form 46 meV per atom lower than bcc Fe)."]}}, {"method": "BLYP", "program": "our DFT code", "values": {"formation energy": -0.177}, "magnetic_order": "ferrimagnetic, undecided", "vCPU_hours": 10, "longest_run": "Our DFT code, BLYP single point (12 atoms, 320 k-points, spin-polarised, light settings): 6.0 min on 16 vCPUs (Intel Xeon)"}, {"method": "PBE", "program": "our DFT code", "values": {"formation energy": -0.22}, "magnetic_order": "ferrimagnetic, undecided", "vCPU_hours": 18, "longest_run": "Our DFT code, PBE single point (12 atoms, 320 k-points, spin-polarised, light settings): 9.2 min on 16 vCPUs (Intel Xeon)"}, {"method": "PBEsol", "program": "our DFT code", "values": {"formation energy": -0.251}, "magnetic_order": "ferrimagnetic, undecided", "vCPU_hours": 12, "longest_run": "Our DFT code, PBEsol single point, with its SCF unconverged (12 atoms, 320 k-points, spin-polarised, light settings): 5.0 min on 4 vCPUs (AMD EPYC)", "notes_on_the_results": {"notes": ["Its formation energy is from bcc Ta (space group Im-3m) and hcp Fe (space group P6_3/mmc, antiferromagnetic in PBEsol, unlike the real metal; PBEsol puts this form 37 meV per atom lower than bcc Fe)."]}}, {"method": "PBEsol", "program": "VASP 6.6.1", "values": {"formation energy": -0.251}, "magnetic_order": "ferrimagnetic, undecided", "notes_on_the_results": {"notes": ["Its formation energy is from bcc Ta (space group Im-3m) and hcp Fe (space group P6_3/mmc, antiferromagnetic in PBEsol, unlike the real metal; PBEsol puts this form 36 meV per atom lower than bcc Fe)."]}}, {"method": "revPBE", "program": "our DFT code", "values": {"formation energy": -0.197}, "magnetic_order": "ferrimagnetic, undecided", "vCPU_hours": 17, "longest_run": "Our DFT code, revPBE single point (24 atoms, 160 k-points, spin-polarised, light settings): 7.0 min on 16 vCPUs (Intel Xeon)"}, {"method": "RPBE", "program": "our DFT code", "values": {"formation energy": -0.189}, "magnetic_order": "ferrimagnetic, undecided", "vCPU_hours": 22, "longest_run": "Our DFT code, RPBE relaxation (12 atoms, 320 k-points, spin-polarised, 7 steps): 12 min on 16 vCPUs (Intel Xeon)"}], "GGAs with dispersion forces": [{"method": "BEEF-vdW", "program": "VASP 6.6.1", "values": {"formation energy": -0.163}, "magnetic_order": "ferrimagnetic, undecided"}, {"method": "optB88-vdW", "program": "VASP 6.6.1", "values": {"formation energy": -0.219}, "magnetic_order": "ferrimagnetic, undecided"}, {"method": "PBE+D3", "program": "our DFT code", "values": {"formation energy": -0.247}, "magnetic_order": "ferrimagnetic, undecided", "vCPU_hours": 15, "longest_run": "Our DFT code, PBE+D3 single point (24 atoms, 160 k-points, spin-polarised, light settings): 7.9 min on 16 vCPUs (Intel Xeon)"}, {"method": "rev-vdW-DF2", "program": "VASP 6.6.1", "values": {"formation energy": -0.24}, "magnetic_order": "ferrimagnetic, undecided"}, {"method": "revPBE+D3", "program": "our DFT code", "values": {"formation energy": -0.243}, "magnetic_order": "ferrimagnetic, undecided", "vCPU_hours": 13, "longest_run": "Our DFT code, revPBE+D3 single point (12 atoms, 320 k-points, spin-polarised, light settings): 6.1 min on 16 vCPUs (Intel Xeon)"}, {"method": "rVV10", "program": "VASP 6.6.1", "values": {"formation energy": -0.231}, "magnetic_order": "ferrimagnetic, undecided"}, {"method": "vdW-DF-cx", "program": "VASP 6.6.1", "values": {"formation energy": -0.252}, "magnetic_order": "ferrimagnetic, undecided"}, {"method": "vdW-DF3-opt2", "program": "VASP 6.6.1", "values": {"formation energy": -0.246}, "magnetic_order": "ferrimagnetic, undecided"}, {"method": "BEEF-vdW, with its ensemble's spread", "program": "VASP 6.6.1", "relaxed_again_from": "r²SCAN", "magnetic_order_of_its_ground_state": "ferromagnetic", "uncertainty_of_the_calculation": {"formation energy": 0.06}, "values": {"formation energy": -0.158}}], "meta-GGAs": [{"method": "LAK", "program": "VASP 6.6.1", "values": {"formation energy": -0.013}, "magnetic_order": "ferromagnetic"}, {"method": "MS2", "program": "VASP 6.6.1", "notes": ["In our tests on magnetic metals, MS2's runs in VASP on one structure settled in states up to 0.17 eV per atom apart."], "values": {"formation energy": -0.168}, "magnetic_order": "ferromagnetic"}, {"method": "revTPSS", "program": "VASP 6.6.1", "notes": ["In our tests this functional took one or more elements, which it isn't run on, to energies that seem too low by over 0.1 eV per atom. A compound could do the same."], "values": {"formation energy": -0.213}, "magnetic_order": "ferrimagnetic, undecided"}, {"method": "r²SCAN", "program": "our DFT code", "values": {"formation energy": -0.083, "cohesive energy": 5.85}, "magnetic_order": "ferromagnetic", "vCPU_hours": 0.8, "H100_GPU_hours": 0.0038, "longest_run": "Our DFT code, r²SCAN single point (24 atoms, 160 k-points, spin-polarised, light settings): 2.5 min on 4 vCPUs (Intel Xeon 6975P-C)"}, {"method": "r²SCAN", "program": "VASP 6.6.1", "values": {"formation energy": -0.087, "cohesive energy": 5.83}, "magnetic_order": "ferromagnetic"}, {"method": "r²SCAN", "program": "ABINIT 10.8.3", "values": {"formation energy": -0.088}, "magnetic_order": "ferromagnetic"}, {"method": "r²SCAN+D3", "program": "our DFT code", "values": {"formation energy": -0.088}, "magnetic_order": "ferromagnetic", "vCPU_hours": 1.5, "longest_run": "Our DFT code, r²SCAN+D3 single point (24 atoms, 160 k-points, spin-polarised, light settings): 61 s on 16 vCPUs (Intel Xeon)"}, {"method": "r²SCAN+D4", "program": "our DFT code", "values": {"formation energy": -0.082}, "magnetic_order": "ferromagnetic", "vCPU_hours": 1.5, "longest_run": "Our DFT code, r²SCAN+D4 single point (12 atoms, 320 k-points, spin-polarised, light settings): 54 s on 16 vCPUs (Intel Xeon)"}, {"method": "r²SCAN+rVV10", "program": "our DFT code", "values": {"formation energy": -0.09, "cohesive energy": 6.15}, "magnetic_order": "ferromagnetic", "vCPU_hours": 1.4, "longest_run": "Our DFT code, r²SCAN+rVV10 relaxation (12 atoms, 320 k-points, spin-polarised, 6 steps): 37 s on 16 vCPUs (Intel Xeon)"}, {"method": "r²SCAN+rVV10, corrected for spin–orbit coupling", "program": "our DFT code", "structure_from": "r²SCAN+rVV10", "spin_orbit_shift_from": {"formation energy": "r²SCAN+rVV10+SOC in our DFT code", "cohesive energy": "r²SCAN+rVV10+SOC in our DFT code"}, "values": {"formation energy": -0.095, "cohesive energy": 5.97}, "vCPU_hours": 1.3, "longest_run": "Our DFT code, r²SCAN+rVV10+SOC single point with density of states (12 atoms, 144 k-points, 1,152-point k-mesh for the density of states): 4.8 min on 16 vCPUs (Intel Xeon)"}, {"method": "r²SCAN, corrected for spin–orbit coupling", "program": "our DFT code", "structure_from": "r²SCAN", "spin_orbit_shift_from": {"formation energy": "r²SCAN+SOC in our DFT code", "cohesive energy": "r²SCAN+SOC in our DFT code"}, "values": {"formation energy": -0.088, "cohesive energy": 5.66}, "H100_GPU_hours": 0.0032, "longest_run": "Our DFT code, r²SCAN+SOC single point with density of states (12 atoms, 144 k-points, 1,152-point k-mesh for the density of states): 12 s on one H100 GPU"}], "hybrid functionals": [{"method": "B3LYP", "program": "our DFT code", "values": {"formation energy": 0.0}, "magnetic_order": "ferromagnetic", "vCPU_hours": 117, "H100_GPU_hours": 0.0038, "longest_run": "Our DFT code, B3LYP relaxation (24 atoms, 72 k-points, spin-polarised, 6 steps): 2.0 h on 32 vCPUs (AMD EPYC)"}, {"method": "HSE06", "program": "our DFT code", "values": {"formation energy": -0.005}, "magnetic_order": "ferrimagnetic", "vCPU_hours": 66, "H100_GPU_hours": 0.0038, "longest_run": "Our DFT code, HSE06 relaxation (24 atoms, 72 k-points, spin-polarised, 6 steps): 58 min on 32 vCPUs (AMD EPYC)"}, {"method": "HSE06+D3", "program": "our DFT code", "values": {"formation energy": 0.004}, "magnetic_order": "ferromagnetic", "vCPU_hours": 14, "longest_run": "Our DFT code, HSE06+D3 relaxation (12 atoms, 100 k-points, spin-polarised, 7 steps): 18 min on 16 vCPUs (AMD EPYC)"}, {"method": "HSEsol", "program": "our DFT code", "values": {"formation energy": -0.009}, "magnetic_order": "ferromagnetic", "vCPU_hours": 51, "H100_GPU_hours": 0.0038, "longest_run": "Our DFT code, HSEsol relaxation (24 atoms, 72 k-points, spin-polarised, 6 steps): 44 min on 32 vCPUs (AMD EPYC)"}, {"method": "PBE0", "program": "our DFT code", "values": {"formation energy": -0.021}, "magnetic_order": "ferrimagnetic", "vCPU_hours": 136, "H100_GPU_hours": 0.0038, "longest_run": "Our DFT code, PBE0 relaxation (24 atoms, 72 k-points, spin-polarised, 8 steps): 2.5 h on 32 vCPUs (Intel Xeon)"}, {"method": "r²SCAN0", "program": "our DFT code", "values": {"formation energy": -0.02}, "magnetic_order": "ferrimagnetic", "vCPU_hours": 186, "H100_GPU_hours": 0.0038, "longest_run": "Our DFT code, r²SCAN0 relaxation (24 atoms, 72 k-points, spin-polarised, 12 steps): 3.7 h on 32 vCPUs (AMD EPYC)"}, {"method": "r²SCANh", "program": "our DFT code", "values": {"formation energy": -0.023}, "magnetic_order": "ferromagnetic", "vCPU_hours": 109, "H100_GPU_hours": 0.0038, "longest_run": "Our DFT code, r²SCANh relaxation (24 atoms, 72 k-points, spin-polarised, 7 steps): 2.1 h on 32 vCPUs (Intel Xeon)"}, {"method": "HSE06, corrected for spin–orbit coupling", "program": "our DFT code", "structure_from": "HSE06", "spin_orbit_shift_from": {"formation energy": "r²SCAN+SOC in our DFT code"}, "values": {"formation energy": -0.009}, "vCPU_hours": 0.55, "longest_run": "Our DFT code, r²SCAN+SOC single point with density of states (12 atoms, 144 k-points, 1,152-point k-mesh for the density of states): 2.0 min on 16 vCPUs (AMD EPYC)"}], "the RPA": [{"method": "RPA", "program": "VASP 6.6.1", "structure_from": "r²SCAN", "magnetic_order_of_its_ground_state": "ferromagnetic", "uncertainty_of_the_calculation": {"cohesive energy": 0.42}, "notes": ["In our two tests on magnetic alloys the RPA was no surer than r²SCAN.", "The RPA's orbitals, r²SCAN's and not PBEsol's, were chosen here partly because they matched measured energies and volumes slightly better, in tests that may have included this crystal."], "values": {"cohesive energy": 5.66}}]}, "without_a_value": [{"methods": ["SCAN in VASP"], "why": "Our set-up doesn't run it."}, {"methods": ["vdW-DF2 in VASP", "PBE in VASP", "OFR2 in VASP"], "why": "It gave no result. The electrons settled in another state when the bands were calculated."}, {"methods": ["optB86b-vdW in VASP"], "why": "It ran, and gave no value of this that we count. Its report says: Elemental Fe couldn't be calculated in optB86b-vdW, so there is no formation energy."}, {"methods": ["PBE+U in our DFT code"], "why": "Our set-up doesn't run it: PBE+U's Hubbard U and elements' energies were fitted to oxides, and don't hold in an alloy."}, {"methods": ["r²SCAN-L in VASP"], "why": "It gave no result. The electrons did not reach self-consistency."}, {"methods": ["AFQMC on cohesion, on r²SCAN in our DFT code"], "why": "Our set-up doesn't run it: AFQMC isn't set up for Ta, for want of an atomic dataset with which its Hartree–Fock and RPA parts are known to be sound."}, {"methods": ["diffusion Monte Carlo on cohesion, on r²SCAN in our DFT code"], "why": "Our set-up doesn't run it: As it's set up here, diffusion Monte Carlo takes only an insulator without moments, and this crystal isn't one."}]}